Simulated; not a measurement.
{"title": "On amorphous SiO₂ with 4.1 F per nm², Hacac hands one acac to one Si atom, and leaves with one of the surface's halogen atoms", "sort": "barrier of a ligand exchange", "process": "A model of a step in thermal atomic layer etching. Materials and reagents are varied systematically, so this pair needn't be a known or workable etch.", "equation": "F* + Hacac → acac* + HF", "notation": "A star marks what is bound to the surface. Each gas is the one written molecule, though some would condense or form dimers, as those of Al and Ga do strongly. acac is acetylacetonate.", "surface": "amorphous SiO₂ with 4.1 F per nm². The reacting atom is one of the top Si atoms, chosen for its bonds to F. It starts with 3 O and 1 F as neighbours, of which 1 F is terminal. Only paths that hand the ligand to that atom were searched.", "series": [{"series": "On fluorides and fluorinated surfaces, Hacac hands one acac to a metal atom, and leaves with one of the surface's halogen atoms", "what_changes": "the surface", "here": "amorphous SiO₂ with 4.1 F per nm²"}, {"series": "On amorphous SiO₂ with 4.1 F per nm², HL hands one L to one Si atom, and leaves with one of the surface's halogen atoms", "what_changes": "the ligand L", "here": "acac"}], "method": {"slab": "The slab was cut from a glass that the learned potential PET-MAD-S 1.6 quenched from the melt, and that r²SCAN+rVV10 relaxed to zero stress. Its lower part is held, and the cut bonds there are capped with H or OH. That potential chose which silanols to condense, and annealed the top, and r²SCAN+rVV10 then chose among several forms. F took the place of every silanol's OH, and one Si bears two. A search with that potential then led to a lower form of its top, which DFT confirmed and relaxed. For this record DFT relaxed all but the 43 held atoms of the slab's 95 (Si₂₉H₆O₅₄F₆), in a periodic cell of 12.05 by 12.04 Å at 91° (1.45 nm²) that is 27.5 Å high.", "dft": "Plane-wave PAW DFT, with a cutoff of 570 eV (around which the plane waves fade out), the Γ point alone, Gaussian smearing of 0.02 eV and a dipole correction. Each gas is one molecule in a box, at the same cutoff. Structures were converged on r²SCAN+rVV10's own forces, to 0.03 eV/Å unless a doubt says otherwise, by our optimiser, in which a learned potential only chooses the next point. Each energy is then a single point with a search for lower electronic states, magnetic ones included. The values in HSE06-D3(BJ), rev-vdW-DF2, RPBE and ωB97M-V are such single points on r²SCAN+rVV10's structures, and not those methods' own minima or saddles. RPBE has no dispersion term, so can put a state that dispersion binds, as it does a large adsorbed molecule, far too high.", "search": "Paths were searched with the potential PET-MAD (PET-MAD-S 1.6, learned from r²SCAN without spin), with D3(BJ) added. From 2 choices of reacting atoms it relaxed 288 poses with the bonds half made, tried to climb from 39 of them to saddles, and drove the bonds from 20 other starts, and found 16 paths, repeats included. 6 of the lowest paths were then tried in DFT. The record gives one that runs downhill from the gas if there is one, and otherwise the lowest, preferring those without side reactions. Each saddle has a negative curvature in DFT, and was followed down on both sides. A lower path, or another reaction altogether, may exist. Any barrier between the gas and the path's start wasn't searched for in DFT. Where a path's products lie above its saddle, it was ranked mostly by their energy in the potential. The potential also searched for deeper bound states, from about 30 starts in which the ligand had already passed. By the potential, none was deep enough for its rise to the products to exceed the path's largest.", "clusters": "A value “on a cluster” is the slab's in ωB97M-V, plus the named method's less ωB97M-V's on C5H11FO5Si, which is cut from each structure around the reacting atoms, with H on its 3 cut bonds. A gas is its own cluster. Those runs are the DFT code's, all-electron and scalar-relativistic, with the functionals in x2c-TZVPPall with added diffuse functions, and with no counterpoise correction. CCSD(T) is on restricted Hartree–Fock orbitals, with a frozen core and frozen natural orbitals, in x2c-TZVPPall, and MP2 adds the step to x2c-QZVPPall with diffuse functions, without extrapolating. Whatever the cluster leaves out, such as most of a molecule's binding by dispersion, stays the hybrid's. As a test of the cut, the change from r²SCAN+rVV10 to ωB97M-V in the barrier differs by 0.01 eV between cluster and slab, or 1% of that value.", "zero_point_terms": "They are harmonic, from the vibrations of 20 atoms at and around the reacting bonds, with all the others held.", "warnings": "The optimiser's points go through the program's interface for dynamics, which can warn of a trajectory's energy whenever the search jumps to an unrelated structure. A real change of electronic state at a given structure shows against its single point, and is then listed as a doubt."}, "known_errors": ["This sort missed our check against the temperatures at which chlorosilanes begin to exchange Cl for F on fluoride powders, which tests only an order. Over 14 cases, the path's highest point over the free reagent in r²SCAN+rVV10 put 16 of 22 like pairs (73%) in the measured order, where the mark was 75% and chance gives 50%. No other reagent or sort of surface was tested. Si(CH₃)₄, which doesn't react, lay above SiCl₄ on 5 of the 5 fluorides that have both values, where the mark was 5 of 6. No single step's measured barrier was found.", "A search with twice the effort and another seed led DFT to a highest saddle or a product over 0.1 eV lower in 8 of 28 repeated cases (by up to 1.19 eV), and to another sort of outcome in 3. On bare oxides alone, it found a lower one in 4 of 7. A finer k-mesh changed 14 cases' energies by 0.003 eV on average (0.4% of their mean size), and by at most 0.01.", "Molecules and crystals passed our check of the changes between like cases, against measured or tabulated enthalpies, which include the vibrations that these energies lack. r²SCAN+rVV10's mean errors, with their shares of the enthalpies' mean size, were 0.17 eV (5%) for 19 sublimations of halides, 0.10 eV (9%) for 13 gaseous dimers and adducts, 0.31 eV (33%) for 9 gas reactions that each exchange two to four F for Cl (half of it from InF₃ alone) and 0.33 eV (35%) for 4 reactions that form gaseous acetylacetonates. In the first two groups its values mostly lie above the enthalpies. On r²SCAN+rVV10's structures the four shares were 4, 8, 50 and 52% in HSE06-D3(BJ); 11, 10, 39 and 46% in rev-vdW-DF2; 43, 42, 41 and 53% in RPBE; 4, 5, 35 and 24% in ωB97M-V.", "Energies are electronic ones, extrapolated to no smearing, with no zero-point, thermal or entropy terms and no spin–orbit coupling. They hold for this slab and coverage, and the slab's size wasn't varied for this case."], "doubts": ["Some of these results are doubtful; see the notes after them."], "reacting_bonds": {"site_and_mechanism": "H goes to a terminal F of the same Si atom", "bonds_to_form": ["O97–Si75", "H96–F90"], "bonds_to_break": ["H96–O103"], "bonds_free_to_break_or_stay": ["F90–Si75"]}, "outcome": "One saddle was found on the path. The step's largest rise is from the adsorbed complex to the products apart.", "values": [{"quantity": "barrier", "definition": "The energy of the saddle less that of the adsorbed complex. The path itself starts 0.94 eV above the latter, and no barrier between those two was calculated.", "eV": {"r²SCAN+rVV10": 1.06, "CCSD(T) on a cluster": 1.22, "HSE06-D3(BJ)": 1.17, "rev-vdW-DF2": 1.08, "RPBE": 1.01, "ωB97M-V": 1.07}, "agreement": "The slab's 4 methods with dispersion span 0.11 eV, or 10% of r²SCAN+rVV10's value.", "zero_point_term_to_add_eV": {"r²SCAN+rVV10": -0.05}}, {"quantity": "saddle's energy from the gas", "definition": "The energy of the saddle less that of the reactants apart. It's negative where the saddle lies below the gas's level.", "eV": {"r²SCAN+rVV10": 0.37, "CCSD(T) on a cluster": 0.53, "HSE06-D3(BJ)": 0.49, "rev-vdW-DF2": 0.51, "RPBE": 1.41, "ωB97M-V": 0.38}, "agreement": "The slab's 4 methods with dispersion agree on the sign, and span 0.14 eV, or 38% of r²SCAN+rVV10's value. RPBE, without dispersion, has the same sign as r²SCAN+rVV10.", "zero_point_term_to_add_eV": {"r²SCAN+rVV10": -0.02}}, {"quantity": "reverse barrier", "definition": "The energy of the saddle less that of the path's end.", "eV": {"r²SCAN+rVV10": 0.17, "CCSD(T) on a cluster": 0.35, "HSE06-D3(BJ)": 0.23, "rev-vdW-DF2": 0.17, "RPBE": 0.3, "ωB97M-V": 0.24}, "agreement": "The slab's 4 methods with dispersion span 0.07 eV, or 41% of r²SCAN+rVV10's value.", "zero_point_term_to_add_eV": {"r²SCAN+rVV10": -0.04}}, {"quantity": "largest rise", "definition": "Each method's own largest rise from one state to a later one, between the reactants and the products, among the states that it calculated. In r²SCAN+rVV10 it's from the adsorbed complex to the products apart.", "eV": {"r²SCAN+rVV10": 1.16, "CCSD(T) on a cluster": 1.22, "HSE06-D3(BJ)": 1.17, "rev-vdW-DF2": 1.12, "RPBE": 1.43, "ωB97M-V": 1.07}, "agreement": "The slab's 4 methods with dispersion span 0.10 eV, or 9% of r²SCAN+rVV10's value.", "zero_point_term_to_add_eV": {"r²SCAN+rVV10": -0.06}}, {"quantity": "adsorption energy", "definition": "The energy of the adsorbed complex less that of the reactants apart. It's negative where the gas binds, before it reacts. Only places near the reacting sites were searched.", "eV": {"r²SCAN+rVV10": -0.69, "CCSD(T) on a cluster": -0.69, "HSE06-D3(BJ)": -0.67, "rev-vdW-DF2": -0.57, "RPBE": 0.4, "ωB97M-V": -0.7}, "agreement": "The slab's 4 methods with dispersion agree on the sign, and span 0.13 eV, or 19% of r²SCAN+rVV10's value. RPBE, without dispersion, has the opposite sign to r²SCAN+rVV10.", "zero_point_term_to_add_eV": {"r²SCAN+rVV10": 0.02}}, {"quantity": "reaction energy", "definition": "The energy of the products apart less that of the reactants apart. It's negative where the step releases energy. The surface after was relaxed from this path's end, and may not be in its lowest form.", "eV": {"r²SCAN+rVV10": 0.47, "CCSD(T) on a cluster": 0.39, "HSE06-D3(BJ)": 0.42, "rev-vdW-DF2": 0.55, "RPBE": 1.43, "ωB97M-V": 0.33}, "agreement": "The slab's 4 methods with dispersion agree on the sign, and span 0.22 eV, or 47% of r²SCAN+rVV10's value. RPBE, without dispersion, has the same sign as r²SCAN+rVV10.", "zero_point_term_to_add_eV": {"r²SCAN+rVV10": -0.04}}, {"quantity": "reaction energy before anything leaves", "definition": "The energy of the path's end less that of the reactants apart.", "eV": {"r²SCAN+rVV10": 0.2, "CCSD(T) on a cluster": 0.18, "HSE06-D3(BJ)": 0.26, "rev-vdW-DF2": 0.34, "RPBE": 1.1, "ωB97M-V": 0.13}, "agreement": "The slab's 4 methods with dispersion agree on the sign, and span 0.21 eV, or 105% of r²SCAN+rVV10's value. RPBE, without dispersion, has the same sign as r²SCAN+rVV10.", "zero_point_term_to_add_eV": {"r²SCAN+rVV10": 0.01}}, {"quantity": "desorption energy of what leaves", "definition": "The energy of the products apart less that of the path's end. It includes the surface's relaxation afterwards, and no barrier to it was searched for.", "eV": {"r²SCAN+rVV10": 0.26, "CCSD(T) on a cluster": 0.21, "HSE06-D3(BJ)": 0.16, "rev-vdW-DF2": 0.2, "RPBE": 0.32, "ωB97M-V": 0.2}, "agreement": "The slab's 4 methods with dispersion agree on the sign, and span 0.10 eV, or 38% of r²SCAN+rVV10's value. RPBE, without dispersion, has the same sign as r²SCAN+rVV10.", "zero_point_term_to_add_eV": {"r²SCAN+rVV10": -0.05}}], "rate_constants": {"about": "log₁₀ of rates in s⁻¹ over one saddle at one site, by harmonic transition-state theory. Each takes its method's energies, and r²SCAN+rVV10's quantum vibrations of the atoms that the zero-point terms cover, with those under 50 cm⁻¹ raised to that. The spread is that of the methods with dispersion. It isn't the whole error, since tunnelling, other paths, anharmonic motion and the other atoms' entropy are left out. None is given where a barrier is too low for the theory, or from a molecule that the method binds by under 3kT. They haven't been checked against measurements, and aren't rates of growth or etching.", "tables": [{"of": "From the gas over the saddle. It's for a free site and an ideal gas at 1 Torr, and holds while adsorbed molecules mostly desorb again. None is given where they would mostly fill the site.", "rates": [{"celsius": 150, "log10_per_second": {"r²SCAN+rVV10": -5.2, "CCSD(T) on a cluster": -7.0, "HSE06-D3(BJ)": -6.6, "rev-vdW-DF2": -6.8, "RPBE": -17.5, "ωB97M-V": -5.2}, "spread_in_decades": 1.8}, {"celsius": 250, "log10_per_second": {"r²SCAN+rVV10": -4.3, "CCSD(T) on a cluster": -5.8, "HSE06-D3(BJ)": -5.4, "rev-vdW-DF2": -5.6, "RPBE": -14.3, "ωB97M-V": -4.3}, "spread_in_decades": 1.5}, {"celsius": 350, "log10_per_second": {"r²SCAN+rVV10": -3.7, "CCSD(T) on a cluster": -4.9, "HSE06-D3(BJ)": -4.6, "rev-vdW-DF2": -4.8, "RPBE": -12.0, "ωB97M-V": -3.7}, "spread_in_decades": 1.2}]}, {"of": "From the adsorbed complex over the saddle. The molecule can desorb instead, so this doesn't rank gases by how readily they react.", "rates": [{"celsius": 150, "log10_per_second": {"r²SCAN+rVV10": -0.5, "CCSD(T) on a cluster": -2.4, "HSE06-D3(BJ)": -1.7, "rev-vdW-DF2": -0.7, "RPBE": null, "ωB97M-V": -0.6}, "spread_in_decades": 1.9}, {"celsius": 250, "log10_per_second": {"r²SCAN+rVV10": 1.8, "CCSD(T) on a cluster": 0.3, "HSE06-D3(BJ)": 0.8, "rev-vdW-DF2": 1.6, "RPBE": null, "ωB97M-V": 1.7}, "spread_in_decades": 1.5}, {"celsius": 350, "log10_per_second": {"r²SCAN+rVV10": 3.3, "CCSD(T) on a cluster": 2.1, "HSE06-D3(BJ)": 2.5, "rev-vdW-DF2": 3.2, "RPBE": null, "ωB97M-V": 3.2}, "spread_in_decades": 1.2}]}, {"of": "Backwards from the path's end over the saddle. The molecule can desorb instead, so this doesn't rank gases by how readily they react.", "rates": [{"celsius": 150, "log10_per_second": {"r²SCAN+rVV10": 10.4, "CCSD(T) on a cluster": 8.2, "HSE06-D3(BJ)": 9.6, "rev-vdW-DF2": 10.4, "RPBE": 8.7, "ωB97M-V": 9.4}, "spread_in_decades": 2.2}, {"celsius": 250, "log10_per_second": {"r²SCAN+rVV10": 10.6, "CCSD(T) on a cluster": 8.9, "HSE06-D3(BJ)": null, "rev-vdW-DF2": 10.6, "RPBE": 9.3, "ωB97M-V": 9.9}}, {"celsius": 350, "log10_per_second": {"r²SCAN+rVV10": 10.8, "CCSD(T) on a cluster": null, "HSE06-D3(BJ)": null, "rev-vdW-DF2": null, "RPBE": 9.7, "ωB97M-V": null}}]}]}, "states": {"about": "All of these are r²SCAN+rVV10's, unless a key names another method. An atom's number is its place in the cell, and a bonded neighbour is any atom within about 1.3 times the sum of the covalent radii, which at a saddle can be a mere contact. Energies count from the surface before the step, with any arriving gas far away. An imaginary wavenumber is from DFT's curvature along a direction that the optimiser's model gave, so its size is a lower limit. Stiff vibrations are the harmonic ones above 1300 cm⁻¹, of the atoms around the reacting bonds alone. A slab's gap and edges are those of the whole thin slab at its k-points, surface states and underside included, so they aren't the material's own. Where a molecule has no bound empty level, its LUMO is a state of its box. The dipole is the whole cell's, and is positive where its positive end is on top.", "in_order": [{"state": "the surface before the step", "is": "a minimum", "lengths_Å": {"F90–Si75": 1.56}, "bonded_neighbours_Å": {"Si75": "F90 1.56, O89 1.61, O80 1.61, O73 1.61", "F90": "Si75 1.56"}, "bader_charges_e": {"Si75": 3.37, "F90": -0.85}, "gap_eV": {"r²SCAN+rVV10": 6.57, "HSE06-D3(BJ)": 7.71}, "band_edges_from_the_vacuum_eV": {"r²SCAN+rVV10": {"highest_filled": -9.01, "lowest_empty": -2.44}, "HSE06-D3(BJ)": {"highest_filled": -9.99, "lowest_empty": -2.28}}, "dipole_e_Å": -1.03}, {"state": "the arriving gas", "is": "a molecule of C₅H₈O₂", "lengths_Å": {"H96–O103": 1.03}, "bonded_neighbours_Å": {"H96": "O103 1.03", "O97": "C98 1.25", "O103": "H96 1.03, C101 1.31"}, "bader_charges_e": {"H96": 0.64, "O97": -1.2, "O103": -1.2}, "homo_lumo_gap_eV": {"r²SCAN+rVV10": 4.08, "HSE06-D3(BJ)": 4.96}}, {"state": "the adsorbed complex", "is": "a minimum off the path, the lowest that was found with the gas whole, which may lie at another site", "energy_eV": -0.69, "lengths_Å": {"H96–O103": 1.04, "O97–Si52": 3.1, "O97–F91": 2.87}, "bonded_neighbours_Å": {"Si52": "O53 1.61, O54 1.62, O61 1.62, O33 1.63", "F91": "Si71 1.57", "H96": "O103 1.04", "O97": "C98 1.26", "O103": "H96 1.04, C101 1.31"}, "bader_charges_e": {"Si52": 3.38, "F91": -0.86, "H96": 0.64, "O97": -1.21, "O103": -1.2, "sum over the atoms from the gas": 0.02}, "gap_eV": {"r²SCAN+rVV10": 3.94, "HSE06-D3(BJ)": 4.81}, "dipole_e_Å": -0.6}, {"state": "the path's start", "is": "a minimum", "energy_eV": 0.25, "lengths_Å": {"O97–Si75": 1.73, "H96–F90": 1.56, "H96–O103": 1.0, "F90–Si75": 1.77}}, {"state": "the saddle", "is": "a saddle", "energy_eV": 0.37, "lengths_Å": {"O97–Si75": 1.67, "H96–F90": 1.18, "H96–O103": 1.16, "F90–Si75": 2.13}, "angles_deg": {"F90–Si75–O97": 80, "O103–H96–F90": 171, "Si75–F90–H96": 111}, "imaginary_wavenumber_per_cm": 221, "bonded_neighbours_Å": {"Si75": "O89 1.61, O73 1.63, O80 1.66, O97 1.67, F90 2.13", "F90": "H96 1.18, Si75 2.13", "H96": "O103 1.16, F90 1.18", "O97": "C98 1.32, Si75 1.67", "O103": "H96 1.16, C101 1.26"}, "bader_charges_e": {"Si75": 3.36, "F90": -0.8, "H96": 0.7, "O97": -1.42, "O103": -1.2}, "gap_eV": {"r²SCAN+rVV10": 3.9, "HSE06-D3(BJ)": 4.79}, "dipole_e_Å": 0.13}, {"state": "the path's end", "is": "a minimum", "energy_eV": 0.2, "lengths_Å": {"O97–Si75": 1.64, "H96–F90": 0.98, "H96–O103": 1.46, "F90–Si75": 2.86}, "bonded_neighbours_Å": {"Si75": "O89 1.60, O73 1.61, O80 1.63, O97 1.64", "F90": "H96 0.98", "H96": "F90 0.98", "O97": "C98 1.34, Si75 1.64", "O103": "C101 1.23"}, "bader_charges_e": {"Si75": 3.36, "F90": -0.8, "H96": 0.74, "O97": -1.43, "O103": -1.2}, "gap_eV": {"r²SCAN+rVV10": 3.91, "HSE06-D3(BJ)": 5.02}, "dipole_e_Å": 0.01}, {"state": "the surface after the step", "is": "a minimum", "lengths_Å": {"O97–Si75": 1.7}, "bonded_neighbours_Å": {"Si75": "O89 1.64, O73 1.65, O80 1.68, O97 1.70, O103 1.92", "O97": "C98 1.31, Si75 1.70", "O103": "C101 1.27, Si75 1.92"}, "bader_charges_e": {"Si75": 3.36, "O97": -1.39, "O103": -1.33}, "gap_eV": {"r²SCAN+rVV10": 3.86, "HSE06-D3(BJ)": 4.75}, "band_edges_from_the_vacuum_eV": {"r²SCAN+rVV10": {"highest_filled": -6.9, "lowest_empty": -3.04}, "HSE06-D3(BJ)": {"highest_filled": -7.45, "lowest_empty": -2.7}}, "dipole_e_Å": -0.26, "other_bonds_since_the_reactants": "Si75–O103 formed"}, {"state": "the leaving gas", "is": "a molecule of HF", "lengths_Å": {"H96–F90": 0.92}, "stiff_vibrations_per_cm": [4093], "bonded_neighbours_Å": {"F90": "H96 0.92", "H96": "F90 0.92"}, "bader_charges_e": {"F90": -0.72, "H96": 0.72}, "homo_lumo_gap_eV": {"r²SCAN+rVV10": 9.74, "HSE06-D3(BJ)": 10.74}}]}, "structures": {"about": "Positions in Å of the reacting groups and the atoms that hold them, with the vacuum along +z. The minima and saddles are r²SCAN+rVV10's. The slab is periodic in its plane, so two bonded atoms may be printed a cell apart.", "the path's start": "O73 2.67 8.83 15.11; Si75 1.93 7.36 15.33; O80 0.50 8.01 15.98; O89 1.10 6.44 14.26; F90 3.40 6.59 14.69; H96 4.16 5.83 15.82; O97 2.42 6.60 16.80; C98 2.99 7.13 17.84; C99 2.29 8.24 18.53; C100 4.21 6.63 18.28; C101 5.03 5.74 17.57; C102 6.26 5.19 18.19; O103 4.86 5.35 16.35; H104 2.20 9.08 17.83; H105 2.82 8.56 19.43; H106 1.27 7.94 18.76; H107 4.58 6.97 19.23; H108 6.30 5.37 19.26; H109 7.12 5.65 17.71; H110 6.33 4.12 17.97", "the saddle": "O73 2.68 8.78 15.12; Si75 1.85 7.40 15.40; O80 0.43 8.04 15.99; O89 1.22 6.42 14.29; F90 3.65 6.57 14.59; H96 4.26 6.01 15.43; O97 2.43 6.58 16.73; C98 3.06 7.08 17.78; C99 2.28 8.04 18.62; C100 4.32 6.69 18.09; C101 5.18 5.84 17.32; C102 6.44 5.37 17.97; O103 5.00 5.47 16.13; H104 2.05 8.93 18.02; H105 2.83 8.34 19.50; H106 1.33 7.60 18.90; H107 4.73 7.04 19.03; H108 6.30 5.16 19.03; H109 7.17 6.19 17.89; H110 6.84 4.51 17.44", "the path's end": "O73 2.67 8.70 15.05; Si75 1.73 7.46 15.46; O80 0.33 8.07 16.01; O89 1.33 6.42 14.31; F90 4.08 6.36 14.25; H96 4.40 5.95 15.08; O97 2.49 6.60 16.63; C98 3.05 7.01 17.77; C99 2.24 7.95 18.59; C100 4.27 6.56 18.16; C101 5.17 5.69 17.42; C102 6.37 5.21 18.20; O103 5.05 5.35 16.24; H104 2.12 8.90 18.06; H105 2.71 8.15 19.55; H106 1.24 7.54 18.74; H107 4.61 6.87 19.14; H108 6.06 4.75 19.14; H109 6.99 6.07 18.45; H110 6.94 4.50 17.60"}, "notes_on_the_results": {"doubts": ["This is one patch of 1.5 nm² of one glass, whose sites differ from each other and from other patches'. It has strained small rings, and hollows about 5 Å deep. Its highest filled level lies at its back.", "The path's start lies 0.94 eV above the adsorbed complex. No path up to it was converged, so a higher saddle may lie there."]}, "run_times": ["search for a molecule's low forms with the learned potential OrbMol-v2, 2 runs (2 to 15 atoms): 16 to 105 s each on 8 vCPUs (AMD EPYC).", "search for the step's paths with the learned potential PET-MAD and D3(BJ) (110 atoms): 4,376 s on 16 vCPUs (Intel Xeon).", "r²SCAN+rVV10 relaxation, with the learned potential PET-MAD choosing the steps, 10 runs (95 to 110 atoms): 51 to 148 s each on 16 vCPUs (AMD EPYC, Intel Xeon).", "r²SCAN+rVV10 single point, with a search for lower electronic states, 13 runs (95 to 110 atoms): 45 to 103 s each on 16 vCPUs (AMD EPYC, Intel Xeon).", "r²SCAN+rVV10 relaxation of a molecule in the DFT code, with the learned potential PET-MAD choosing the steps, 3 runs (2 to 15 atoms): 15 to 29 s each on 8 vCPUs (AMD EPYC).", "r²SCAN+rVV10 single point of a molecule in the DFT code, with a search for lower electronic states, 5 runs (2 to 15 atoms): 14 to 48 s each on 8 vCPUs (AMD EPYC).", "r²SCAN+rVV10 search for saddles and their ends in the DFT code, with the learned potential PET-MAD choosing the steps (110 atoms): 1,735 s on 16 vCPUs (Intel Xeon).", "rev-vdW-DF2 single point of a molecule in the DFT code, with a search for lower electronic states, 4 runs (2 to 15 atoms): 14 to 31 s each on 8 vCPUs (AMD EPYC).", "RPBE single point of a molecule in the DFT code, with a search for lower electronic states, 4 runs (2 to 15 atoms): 8 to 18 s each on 8 vCPUs (AMD EPYC).", "HSE06-D3(BJ) single point of a molecule in the DFT code, with a search for lower electronic states, 3 runs (2 to 15 atoms): 13 to 35 s each on 8 vCPUs (AMD EPYC).", "ωB97M-V single point of a molecule in the DFT code, with a search for lower electronic states, 3 runs (2 to 15 atoms): 36 to 111 s each on 8 vCPUs (AMD EPYC).", "rev-vdW-DF2 single point, with a search for lower electronic states, 3 runs (95 to 108 atoms): 32 to 65 s each on 16 vCPUs (AMD EPYC, Intel Xeon).", "RPBE single point, with a search for lower electronic states, 3 runs (95 to 108 atoms): 28 to 36 s each on 16 vCPUs (AMD EPYC).", "HSE06-D3(BJ) single point, with a search for lower electronic states, 2 runs (95 atoms): 13 s each on one H200.", "ωB97M-V single point, with a search for lower electronic states, 3 runs (95 to 108 atoms): 22 to 33 s each on one H200.", "rev-vdW-DF2 single points on 4 structures in the DFT code, with a search for lower electronic states (110 atoms): 329 s on 16 vCPUs (Intel Xeon).", "RPBE single points on 4 structures in the DFT code, with a search for lower electronic states (110 atoms): 139 s on 16 vCPUs (AMD EPYC).", "HSE06-D3(BJ) single points on 4 structures in the DFT code, with a search for lower electronic states (110 atoms): 52 s on one H200.", "ωB97M-V single points on 4 structures in the DFT code, with a search for lower electronic states (110 atoms): 112 s on one H200.", "r²SCAN+rVV10 force constants by finite differences in the DFT code, 5 runs (95 to 110 atoms): 213 to 1,402 s each on 16 vCPUs (AMD EPYC, Intel Xeon).", "r²SCAN+rVV10 force constants by finite differences in the DFT code, 2 runs (2 to 15 atoms): 41 to 389 s each on 8 vCPUs (AMD EPYC).", "search for bound states with the learned potential PET-MAD and D3(BJ) (110 atoms): 350 s on 16 vCPUs (AMD EPYC).", "search for low forms with the learned potential PET-MAD and D3(BJ) (108 atoms): 1,096 s on 16 vCPUs (Intel Xeon).", "HSE06-D3(BJ) single point, with a search for lower electronic states (108 atoms): 16 s on one H100.", "r²SCAN+rVV10 relaxation of a molecule in the DFT code, with the learned potential OrbMol-v2 choosing the steps, 2 runs (2 to 15 atoms): 12 to 28 s each on 16 vCPUs (AMD EPYC).", "HSE06-D3(BJ) single point of a molecule in the DFT code, with a search for lower electronic states (15 atoms): 13 s on one H200.", "ωB97M-V single point of a molecule in the DFT code, with a search for lower electronic states (15 atoms): 21 s on one H200.", "single points of a molecule or a capped cluster in HSE06-D3(BJ), ωB97M-V, r²SCAN+rVV10, in a triple-zeta basis, in the DFT code, 7 runs (2 to 23 atoms): 3 to 26 s each on 8 vCPUs (AMD EPYC, Intel Xeon).", "CCSD(T) of a molecule or a capped cluster in a triple-zeta basis, with MP2 in a quadruple-zeta one, in the DFT code, 2 runs (2 to 8 atoms): 3 to 15 s each on 8 vCPUs (AMD EPYC).", "CCSD(T) of a molecule or a capped cluster in a triple-zeta basis, with MP2 in a quadruple-zeta one, in the DFT code (15 atoms): 58 s on 16 vCPUs (Intel Xeon).", "CCSD(T) of a molecule or a capped cluster in a triple-zeta basis, with MP2 in a quadruple-zeta one, in the DFT code, 4 runs (21 to 23 atoms): 65 to 104 s each on 32 vCPUs (AMD EPYC, Intel Xeon)."]}